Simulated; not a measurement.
{"formula": "Li2ZnGe", "space_group": "F-43m", "property": "the gap and the moments in a hybrid functional", "method": {"name": "a hybrid functional, starting from the crystal as relaxed in r²SCAN", "program": "dft", "settings": {"hybrid": "B3LYP"}, "run_in": "B3LYP", "as_run": ["The DFT code calculated the crystal as relaxed in r²SCAN, with no atom moved, in B3LYP, which has 20% exact exchange at every range, with parameters fitted to molecules."], "in_general": "Bands and any moments are made self-consistent in the hybrid from the ground state's magnetic order, with atoms held and without spin–orbit coupling. The less a crystal screens, the more exact exchange it needs. In our tests against 125 nonmagnetic solids' measured gaps, HSE06 was mostly nearer where PBE0 gave under 5 eV, which averaged 0.5 too wide. PBE0 was nearer above. Beyond 6.5 eV both fell short. The DFT code gives the levels and the moments, and our own scripts find the band edges among them."}, "notes": ["The DFT code calculated the crystal as relaxed in r²SCAN, with no atom moved, in B3LYP, which has 20% exact exchange at every range, with parameters fitted to molecules."], "structure": {"cell": {"a": 6.099}, "sites": [["Li", "4a", 0, 0, 0], ["Li", "4c", 0.25, 0.25, 0.25], ["Zn", "4b", 0.5, 0.5, 0.5], ["Ge", "4d", 0.75, 0.75, 0.75]], "relaxed_in": "r²SCAN", "starting_structure": "a measured one from the Crystallography Open Database"}, "values": {"band_gap_by_B3LYP_in_eV": 0.89}, "notes_on_the_results": {"notes": ["Band gap (B3LYP): 0.89 eV, indirect, from Γ to X. The least direct gap is 1.39 eV, at Γ. r²SCAN's own gap is 0.29 eV, and its least direct gap is 0.97 eV."]}, "run_times": {"this_calculation": ["B3LYP single point (4 atoms, 7×7×7 k-mesh): 6 s on 16 vCPUs (AMD EPYC).", "B3LYP single point with band energies, 2 runs (4 atoms, 7×7×7 k-mesh): 9 s (bands at 2 k-points) and 13 s (bands at 3 k-points) on 16 vCPUs.", "Together these used 7.5 vCPU-minutes."]}}